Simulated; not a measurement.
{"formula": "BaCo2(P2O7)2", "space_group": "P-1", "property": "Bader charges", "method": {"name": "r²SCAN+U (U = 2.3 eV on Co), with Bader's analysis of the density", "program": "our DFT code", "known_error": "In our tests on over 100 crystals, our DFT code's and VASP's mean charges of an element differed by 0.01 e in the median, and by about 0.3 e at most, in perchlorates, where our DFT code's match a calculation with all the electrons."}, "notes": ["Sites are numbered by element in the order of the structure's list, and are given only where an element's atoms differ by 0.05 e or more.", "A Bader charge is not an oxidation state: in a salt it's usually smaller, and in an alloy it also counts how the atoms share the space.", "Our own script averages the atoms' charges, and gives any maximum of the density on a bond between two like atoms of a non-metal or metalloid to those atoms.", "The remaining notes are on the crystal's structure and ground state.", "In our tests on oxides, the gap in r²SCAN with a U missed measured ones by 0.5 eV on average, and was about as often too wide as too narrow.", "r²SCAN+U can choose the wrong magnetic order, or give one to a crystal that really has none."], "values": {"mean_charges_e": {"Ba": 1.72, "Co": 1.9, "P": 3.88, "O": -1.5}, "charges_of_unlike_sites_e": {"O1": -1.48, "O2": -1.5, "O3": -1.6, "O4": -1.49, "O5": -1.47, "O6": -1.5, "O7": -1.46}, "mean_basin_volumes_Å3": {"Ba": 25.0, "Co": 7.5, "P": 2.8, "O": 15.1}}, "structure": {"cell": {"a": 6.124, "b": 6.25, "c": 7.849, "alpha": 96.1, "beta": 102.14, "gamma": 105.28}, "sites": [["Ba", "1a", 0, 0, 0], ["Co", "2i", 0.379, 0.6907, 0.2278], ["P", "2i", 0.1824, 0.4655, 0.8083], ["P", "2i", 0.4841, 0.2468, 0.3349], ["O", "2i", 0.0659, 0.6843, 0.2652], ["O", "2i", 0.2141, 0.6436, 0.9671], ["O", "2i", 0.2565, 0.5991, 0.6564], ["O", "2i", 0.3113, 0.3624, 0.2421], ["O", "2i", 0.3369, 0.3107, 0.8478], ["O", "2i", 0.4361, 0.0222, 0.2176], ["O", "2i", 0.475, 0.232, 0.5234]], "relaxed_in": "r²SCAN+U (U = 2.3 eV on Co)", "starting_structure": "a guess, made by putting other elements into another crystal's structure, and relaxing or resizing it with learned potentials"}, "ground_state": {"method": "r²SCAN+U", "program": "our DFT code", "energy_above_hull_meV_per_atom": 13, "magnetic_order": "antiferromagnetic", "kind_of_order_is_decided_in_this_method": false}, "notes_on_the_results": {"notes": ["The basins leave out 6% of the cell, where the density is under 0.001 electrons per bohr³."]}, "run_times": {"this_property": ["Our DFT code, r²SCAN+U single point with Bader charges (42 atoms, 75 k-points, spin-polarised): 3.4 min on 16 vCPUs (AMD EPYC)."]}}